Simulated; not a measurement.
{"formula": "Rb3BrClF", "space_group": "P2_1/m", "property": "refractive index and optical absorption", "method": {"name": "r²SCAN+rVV10 by independent particles, moved to HSE06's gap, without excitons, local fields, phonons or spin–orbit coupling", "program": "dft", "known_error": "In our tests on 54 crystals with direct gaps over 1.2 eV, it missed the refractive index measured below the gap by 3% on average, while Abbe numbers were about a quarter too high, and absorption near the edge was often only half the measured."}, "notes": ["The onsets rest on HSE06's gap, which is too narrow in such halides, and leave out excitons, which lower a real edge and so take back part of that error. In our tests on five, that gap lay from 1.5 eV under the measured edge of absorption to 0.3 above it.", "The remaining notes are on the crystal's structure and ground state.", "The gap of a halide in r²SCAN+rVV10 is typically 25 to 35% too narrow, by our tests."], "caution": "Some of these results are doubtful; see the notes after them.", "structure": {"cell": {"a": 7.729, "b": 4.606, "c": 11.131, "beta": 102.16}, "sites": [["Rb", "2e", 0.0423, 0.25, 0.1749], ["Rb", "2e", 0.2037, 0.25, 0.5285], ["Rb", "2e", 0.5637, 0.25, 0.1863], ["Br", "2e", 0.6576, 0.25, 0.6732], ["Cl", "2e", 0.2404, 0.25, 0.9424], ["F", "2e", 0.8744, 0.25, 0.3629]], "relaxed_in": "r²SCAN+rVV10", "starting_structure": "a calculated one from the Alexandria database"}, "values": {"refractive_index_at_long_wavelengths": 1.55, "electronic_permittivity": 2.4, "refractive_index_at_589_nm": 1.57, "birefringence_at_long_wavelengths": 0.008, "birefringence_at_589_nm": 0.009, "abbe_number": 48, "onset_of_direct_absorption_at_1_per_μm_eV": 5.96, "onset_above_band_gap_eV": 0.06, "onset_of_direct_absorption_at_10_per_μm_eV": 6.9, "direct_absorption_at_589_nm_per_μm": 0, "efficiency_of_an_ideal_solar_cell_0.5_μm_thick_by_direct_absorption_percent": 0.0}, "ground_state": {"method": "r²SCAN+rVV10", "program": "dft", "energy_above_hull_meV_per_atom": 27, "magnetic_order": "none"}, "notes_on_the_results": {"notes": ["Every transition is moved up by 0.72 eV, which makes the least direct gap 5.90 eV, as in HSE06. That is also its band gap.", "The transition across r²SCAN+rVV10's least direct gap, at Γ, is allowed: its Kane energy 2|p|²/m is 1.45 eV, as a mean over polarisations. Another strong transition lies only 0.04 eV higher, and isn't counted.", "Some polarisation reaches 1 per μm at 5.92 eV, and at 6.14 eV all of them do, a spread of 0.22 eV. The first polarisation lies along b and the last at 14° from a, 90° apart.", "Up to 13 eV, the mean ε₂, smoothed by 0.1 eV, has peaks of 2.8 at 8.7 eV and 2.1 at 11.8 eV.", "Spin–orbit coupling, which is left out, narrows the least direct gap by 0.14 eV, and may move the onsets by as much."]}, "run_times": {"this_property": ["HSE06 single point with band energies (12 atoms, 18 k-points, bands at 6 k-points): 23 s on 16 vCPUs (Intel Xeon).", "r²SCAN+rVV10 single point with independent-particle optics (12 atoms, 48 k-points, 24-point k-mesh for the optics, 116 bands, k·p interpolation between the k-points): 64 s on 4 vCPUs (Intel Xeon).", "r²SCAN+rVV10 single point with independent-particle optics (12 atoms, 48 k-points, 1 k-point for the optics, 37 empty bands): 61 s on 4 vCPUs (Intel Xeon).", "Together these used 14 vCPU-minutes."]}}